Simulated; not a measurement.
{"formula": "SrPtAsO6", "space_group": "P312", "property": "band gap", "method": {"name": "HSE06, without phonons or spin–orbit coupling", "program": "The DFT code, with its own PAW data", "known_error": "We have no test on such magnets, and in our tests on 44 magnetic insulators of 3d metals HSE06 missed the measured gap by 0.7 eV on average."}, "notes": ["HSE06 with spin–orbit coupling isn't set up here for magnets.", "Spin–orbit coupling, which is left out, may change this gap.", "The remaining notes are on the crystal's structure and ground state.", "Without a U, r²SCAN can turn an insulating oxide or halide with moments into a metal.", "r²SCAN can give a metal moments that are too large, or that the real one lacks, and can choose the wrong order."], "caution": "Some of these results are doubtful; see the notes after them.", "values": {"band_gap_eV": 0.48, "gap_type": null, "least_direct_gap_eV": null, "band_gap_with_spin_orbit_eV": null, "sizes_of_the_largest_moments_within_atomic_spheres_μB": {"Pt": 0.37, "O": 0.18}}, "structure": {"cell": {"a": 5.062, "c": 5.417}, "sites": [["Sr", "1a", 0, 0, 0], ["Pt", "1d", "1/3", "2/3", 0.5], ["As", "1f", "2/3", "1/3", 0.5], ["O", "6l", 0.3835, 0.0199, 0.3067]], "relaxed_in": "r²SCAN", "starting_structure": "a calculated one from the Alexandria database"}, "ground_state": {"method": "r²SCAN", "program": "dft", "energy_above_hull_meV_per_atom": 61, "band_gap_eV": 0.0, "band_gap_with_spin_orbit_eV": 0.0, "magnetic_order": "ferromagnetic", "kind_of_order_is_decided_in_this_method": false}, "notes_on_the_results": {"notes": ["By itself the majority spin has a gap of 4.10 eV, and the minority spin one of 0.48.", "The band edges were sought over the whole zone, but the least direct gap wasn't.", "HSE06's state is the lowest that the DFT code found in a search among other orbitals, spin states and valences, in the ground state's cell and magnetic order.", "It lies 8.9 meV per atom below the state that HSE06 reaches without a search, which has no gap.", "Its electrons have less symmetry than the structure, which wasn't relaxed in that state.", "A distortion would probably widen the gap.", "The search can miss a lower state, and doesn't try orders of the charges or orbitals that need a larger cell.", "The gap is from a k-mesh of 135 points, and changes by under 1% on one of 336.", "HSE06 can hold up moments and open a false gap in a compound of a 4d or 5d metal that is really a metal, as many ruthenates and molybdates are.", "The remaining notes are on the crystal's structure and ground state.", "The magnetic order is undecided, since the lowest states are too close to rank with confidence.", "The Pt ions lie on a symmetry axis and, by a rough count from the net moment, may have their d level partly filled. Uniform strains that split it led to no clearly lower state, but no run started from a Jahn–Teller distortion that alternates from ion to ion. So r²SCAN could have missed a gap that needs such a distortion, or an order of the orbitals or charges."]}, "run_times": {"this_property": ["HSE06 single point (9 atoms, 135 k-points, spin-polarised): 1.8 min on 16 vCPUs (Intel Xeon).", "HSE06 search for a lower state of the electrons (9 atoms, 135 k-points, spin-polarised): 17 min on 16 vCPUs (Intel Xeon).", "HSE06 single point with a search for the band edges (9 atoms, 135 k-points, spin-polarised): 1.8 min on 16 vCPUs (Intel Xeon).", "HSE06 single point with a search for the band edges, on a denser k-mesh (9 atoms, 336 k-points, spin-polarised): 3.8 min on 16 vCPUs (Intel Xeon).", "Together these used 6.5 vCPU-hours."]}}